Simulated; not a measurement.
{"formula": "Sr2Ti2Sb2OF2", "space_group": "I4/mmm", "property": "Mössbauer parameters", "of": {"nucleus": "121Sb"}, "method": {"name": "r²SCAN", "program": "dft", "known_error": "In our tests its isomer shifts missed 16 measured ones by 0.5 mm/s on average, and its quadrupole couplings missed 83 measured ones of various elements, three of them Sb's, by 10% in the median."}, "notes": ["The parameters are for atoms at rest. The coupling is eQVzz, for a tabulated quadrupole moment Q of −543 mb (Stone, IAEA, INDC(NDS)-0833, 2021).", "The hyperfine field rests on the calculated magnetic order, leaves out its orbital and dipolar parts, and isn't given as a value. At Sb in Pd₂MnSb it was 15% too large (Phys. Rev. C 13, OSTI 7362589).", "The isomer shift is against InSb, from the density at the nucleus by a straight line that is fitted to measured shifts. In our tests that line put InSb itself at +0.47 mm/s, and not at zero. How well it ranks similar crystals hasn't been tested.", "Spin–orbit coupling is left out, which can move the gradients at and beside Sb. In our tests it moved some heavy elements' by next to nothing, and Bi's in Bi₂Se₃ by over half.", "The gradients are those of the magnetic state, whose order, uneven filling of the orbitals or slight distortion can give a site a gradient or an asymmetry that the structure's symmetry forbids.", "The remaining notes are on the crystal's structure and ground state.", "Without a U, r²SCAN can turn an insulating oxide or halide with moments into a metal.", "r²SCAN can give a metal moments that are too large, or that the real one lacks, and can choose the wrong order."], "caution": "The crystal's structure or ground state is in some doubt; see the notes after the results.", "values": {"sites": {"Sb": {"isomer_shift_mm_per_s": 1.19, "quadrupole_coupling_mm_per_s": 3.06, "Vzz_1e21_V_per_m2": -6.99, "asymmetry": 0.38, "Vzz_axis": "at 35° to its shortest bond (to Ti)", "contact_hyperfine_field_T": null}}}, "structure": {"cell": {"a": 4.118, "c": 20.982}, "sites": [["Sr", "4e", 0, 0, 0.1838], ["Ti", "4c", 0, 0.5, 0], ["Sb", "4e", 0, 0, 0.4042], ["O", "2a", 0, 0, 0], ["F", "4d", 0, 0.5, 0.25]], "relaxed_in": "r²SCAN", "starting_structure": "a calculated one from the Materials Project"}, "ground_state": {"method": "r²SCAN", "program": "dft", "energy_above_hull_meV_per_atom": 0, "magnetic_order": "antiferromagnetic"}, "notes_on_the_results": {"notes": ["At Sb the calculation gives a contact hyperfine field of size 3.8 T.", "By Löwdin's projections, Sb's valence shell holds 1.54 s and 3.95 p electrons, of which the p orbital along the axis of Vzz holds 1.34 electrons, and the two across it 1.31 each on average. These counts move charge from anions to cations, so they compare only between sites with like neighbours, and to about 0.03 electron. So small an imbalance says little about the gradient. In a few test crystals an s electron was worth about −19 mm/s of shift, and a p electron +1.", "The remaining notes are on the crystal's structure and ground state.", "In its magnetic order, a distortion strains the crystal by up to 0.6% and shifts atoms by up to 0.05 Å, which is averaged out in the structure that is given."]}, "run_times": {"this_property": ["r²SCAN single point with electric field gradients, 2 runs (18 atoms, spin-polarised): 68 s (240 k-points) and 3.5 min (576 k-points) on 16 vCPUs (AMD EPYC).", "r²SCAN single point (18 atoms, 288 k-points, spin-polarised): 68 s on 16 vCPUs (AMD EPYC).", "Together these used 91 vCPU-minutes."]}}